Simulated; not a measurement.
{"material": "amorphous SiO₂/largely crystalline HfO₂ with an oxide layer of 75% Ga and 25% Nd", "family": "dipole layers between amorphous silica and largely crystalline hafnia", "design": {"dopant": "Ga", "codopant": "Nd", "share": 25}, "added_cations_1e14_per_cm2": {"Ga": 5.44, "Nd": 1.81}, "method": "Learned potentials made this structure. NEP89 quenched the two films, and PET-MAD relaxed them, and then, with every mass set to 25 u, melted the middle of the stack at 5000 K, held it at 3200 K for 4.5 ps, cooled it to 1400 K in 9 ps and then to 100 K, and relaxed it. r²SCAN in our DFT code at 500 eV (PAW, Γ point, dipole correction) then relaxed it for up to 12 steps, towards 0.12 eV/Å. Atoms tagged 0 stayed where the potentials put them, and those tagged 2 moved as one body. The undoped stacks' and crystalline oxides' values were calculated beforehand in our DFT code, with the same PAW files. A threshold shift is the vacuum step of a blank, which is the same stack with a layer of HfO₂, less this stack's. The learned potential is poor for open 4f shells, so it melted La in place of Nd, and only the DFT relaxation tells the two apart. There Nd is trivalent, with its 4f electrons held in the core, so their levels are left out of the gap.", "check_against_measurements": "This method missed its check: for six elements, differences between mean shifts were 0.32 V off, where 0.25 was allowed and predicting no change gives 0.44. That supports a large change's direction, and not its size. The other quantities are unchecked. No measured shift was compared for Ga. No measured shift was compared for Nd.", "limits": "There is no silicon channel, gate metal or fixed charge, and the layer was put at the interface by hand. The potentials have no explicit long-range electrostatics. PET-MAD's energies favour large dipoles more than r²SCAN's do, so it probably exaggerates differences between layers. The slab's free faces can set its gap. The melt's height is fixed by an assumed volume for each oxide, which the added thickness mostly repeats.", "note": "This is one small glass. Its step scatters from glass to glass by 0.6 to 1.2 V, depending on the layer, so only the mean of many is a prediction. A state's shares are as our DFT code divides it among the atoms, and another division would give other shares.", "caution": "Some of these results are doubtful; see the notes after them.", "zero_of_the_shifts": "The blank only adds HfO₂ to HfO₂, which should shift nothing, yet its vacuum step lies 0.26 ± 0.05 V from that of the stack with no layer, for an unknown cause. So the zero of these shifts is unsure by about that much, and those from the blank were mostly more negative than the measured ones. This layer's mean shift is negative from the blank and positive from the stack with no layer, so the calculation doesn't show which way it moves a threshold.", "threshold_shift_of_all_cells_V": {"mean": -0.177, "standard_error": 0.075, "cells": 128, "mean_from_the_stack_with_no_layer": 0.088}, "r2SCAN": {"vacuum_step_hafnia_less_silica_eV": -0.099, "slab_gap_eV": 3.21, "highest_filled_state_shares": {"Si": 0.0, "O": 0.95, "Hf": 0.04, "Nd": 0.0, "Ga": 0.01}, "lowest_empty_state_shares": {"Si": 0.06, "O": 0.57, "Hf": 0.02, "Nd": 0.02, "Ga": 0.33}, "threshold_shift_V": -1.517, "largest_force_left_eV_per_angstrom": 1.001, "dopants": {"Ga": {"effective_coordination_number": 3.81, "oxygen_bond_angstrom": 1.854, "share_of_its_oxygens_on_Si": 0.37, "share_of_its_oxygens_on_Hf": 0.47}, "Nd": {"effective_coordination_number": 5.4, "oxygen_bond_angstrom": 2.361, "share_of_its_oxygens_on_Si": 0.27, "share_of_its_oxygens_on_Hf": 0.73}}, "Si_O_Si_bridges": 44, "oxygens_on_one_Si": 8, "O_O_bonds": 0}, "structure_from_the_learned_potentials": {"cell_angstrom": [10.5, 10.5, 29.0], "elements": "Si O Si O O O O O O Si O O O O Si Si O Si O Si O O O O Si O Si Si O O Si O O Si Si Si O O O Si O Si O O O Si Si Si Si O O O O O O O O O O O Si Si O O Si O O Si O O O O Hf O O O O O O O O O O O Hf Hf Hf O Hf O O O O O Hf Hf O O Hf O Hf O O O Hf O O O O Hf Hf O O Hf O O O O Hf Hf O O Hf Hf O O Hf O O Hf O O O Hf Hf O O O Hf O Hf O Hf O Nd O Nd O Ga Ga Ga Ga O Ga O O O O O Ga O O O O", "tags": "11101010110010101110000110000110000010011010110111100110111000100001110011112122211211121222111221212222121122212221211121121112211112211221222211111111111111111111", "positions_angstrom": [[6.006, 9.948, 10.856], [10.454, 1.18, 10.592], [2.53, 8.858, 11.846], [9.895, 1.526, 6.338], [7.219, 3.736, 13.501], [2.95, 8.216, 5.616], [3.824, 2.099, 12.776], [3.954, 6.67, 9.041], [7.262, 3.816, 10.634], [0.132, 0.453, 12.051], [7.539, 0.433, 5.57], [5.524, 9.154, 5.541], [1.644, 7.46, 11.938], [8.316, 4.594, 7.982], [8.104, 9.067, 12.505], [4.426, 3.384, 8.864], [0.396, 1.395, 13.347], [7.2, 4.629, 9.164], [2.318, 2.034, 10.597], [0.412, 2.685, 6.881], [1.203, 8.597, 7.528], [1.874, 0.763, 8.506], [1.94, 2.366, 6.465], [7.461, 6.146, 9.734], [8.344, 6.571, 11.012], [10.326, 4.081, 6.316], [7.068, 9.426, 6.012], [8.041, 10.284, 8.611], [0.317, 2.795, 8.51], [5.542, 8.569, 10.142], [0.019, 1.245, 14.989], [9.375, 7.399, 7.562], [2.1, 6.208, 7.111], [9.219, 7.242, 5.944], [4.06, 9.236, 6.271], [2.875, 1.327, 7.316], [4.907, 2.954, 17.605], [3.12, 4.274, 8.536], [8.546, 5.795, 5.619], [6.691, 4.382, 12.065], [6.579, 9.71, 12.382], [1.636, 7.568, 6.338], [8.224, 8.141, 11.17], [5.764, 4.244, 8.511], [5.166, 4.78, 12.223], [3.829, 1.808, 11.193], [8.265, 1.59, 6.447], [4.197, 8.254, 9.299], [0.728, 6.893, 10.715], [4.632, 2.965, 10.395], [7.35, 10.419, 10.06], [0.289, 7.352, 5.411], [3.415, 0.221, 6.272], [9.885, 6.084, 11.166], [3.032, 8.819, 10.288], [9.588, 9.929, 8.275], [7.636, 5.789, 12.299], [4.734, 0.465, 10.902], [9.259, 10.182, 12.378], [7.849, 1.303, 8.026], [10.303, 8.498, 8.325], [2.657, 5.803, 8.585], [1.522, 5.92, 9.72], [7.112, 9.356, 7.644], [8.732, 4.411, 6.438], [4.313, 8.902, 7.822], [8.168, 8.371, 5.41], [1.084, 1.736, 9.553], [1.45, 10.038, 11.97], [0.126, 8.137, 9.855], [4.19, 2.051, 7.962], [7.878, 3.098, 5.945], [4.132, 9.745, 18.064], [4.132, 3.248, 19.924], [0.562, 5.938, 19.876], [2.359, 5.855, 18.061], [0.678, 4.219, 23.589], [0.798, 0.638, 19.904], [4.179, 4.22, 23.589], [0.678, 9.469, 23.59], [9.43, 1.81, 21.58], [4.135, 8.36, 19.594], [2.34, 3.419, 17.906], [7.679, 9.468, 23.589], [7.69, 9.92, 18.368], [4.044, 4.628, 18.416], [5.932, 7.224, 19.424], [4.18, 9.468, 23.589], [2.342, 7.356, 19.443], [5.93, 9.786, 21.77], [5.927, 1.812, 21.58], [9.43, 9.785, 21.769], [7.682, 8.415, 19.759], [9.038, 6.435, 17.623], [7.216, 1.221, 15.858], [2.428, 8.318, 23.16], [4.176, 7.028, 23.527], [3.959, 10.113, 15.948], [9.43, 3.068, 23.162], [8.958, 1.585, 15.008], [4.18, 5.653, 22.059], [7.681, 4.219, 23.59], [7.682, 7.027, 23.53], [4.18, 1.778, 23.536], [9.414, 7.329, 19.45], [2.429, 4.537, 21.771], [0.658, 8.485, 19.675], [2.341, 8.758, 17.862], [9.43, 4.532, 21.767], [5.93, 3.068, 23.163], [9.43, 8.317, 23.161], [9.407, 0.907, 18.076], [0.679, 7.026, 23.534], [4.181, 0.406, 22.064], [2.423, 7.064, 21.576], [4.202, 5.93, 19.973], [0.68, 1.778, 23.535], [2.468, 0.787, 17.889], [7.828, 4.819, 17.894], [0.702, 10.056, 18.194], [2.431, 1.816, 21.581], [5.837, 5.665, 17.966], [9.366, 2.292, 19.468], [2.429, 3.07, 23.164], [0.739, 3.152, 19.88], [9.49, 8.883, 17.971], [2.426, 2.048, 19.518], [5.93, 4.536, 21.771], [5.93, 7.061, 21.578], [5.818, 2.051, 19.365], [7.731, 5.876, 19.823], [9.685, 3.912, 18.083], [7.501, 3.24, 19.245], [7.68, 0.403, 22.062], [0.679, 5.655, 22.06], [4.255, 0.604, 19.743], [7.351, 5.736, 15.435], [7.679, 1.777, 23.532], [0.681, 0.405, 22.063], [7.254, 3.27, 16.427], [7.682, 5.652, 22.06], [9.432, 7.061, 21.578], [5.929, 8.318, 23.159], [2.43, 9.789, 21.772], [9.201, 8.069, 15.815], [3.695, 9.109, 12.967], [3.371, 2.038, 16.083], [0.427, 10.424, 15.842], [0.883, 4.562, 18.592], [6.24, 4.242, 15.26], [8.388, 5.228, 14.02], [3.883, 3.926, 13.207], [5.75, 0.959, 14.563], [4.581, 10.088, 14.233], [2.19, 4.496, 13.2], [4.491, 3.98, 14.975], [7.584, 0.751, 19.951], [7.801, 9.844, 16.243], [6.22, 0.81, 17.728], [0.865, 3.956, 14.2], [8.295, 8.161, 13.788], [5.948, 8.718, 17.972], [0.974, 2.576, 15.411], [10.109, 5.213, 14.353]]}, "structure_after_r2SCAN": {"cell_angstrom": [10.5, 10.5, 29.0], "elements": "Si O Si O O O O O O Si O O O O Si Si O Si O Si O O O O Si O Si Si O O Si O O Si Si Si O O O Si O Si O O O Si Si Si Si O O O O O O O O O O O Si Si O O Si O O Si O O O O Hf O O O O O O O O O O O Hf Hf Hf O Hf O O O O O Hf Hf O O Hf O Hf O O O Hf O O O O Hf Hf O O Hf O O O O Hf Hf O O Hf Hf O O Hf O O Hf O O O Hf Hf O O O Hf O Hf O Hf O Nd O Nd O Ga Ga Ga Ga O Ga O O O O O Ga O O O O", "tags": "11101010110010101110000110000110000010011010110111100110111000100001110011112122211211121222111221212222121122212221211121121112211112211221222211111111111111111111", "positions_angstrom": [[5.962, 10.0, 10.867], [10.401, 1.075, 10.496], [2.487, 8.82, 11.804], [9.895, 1.526, 6.338], [6.989, 4.126, 13.417], [2.95, 8.216, 5.616], [3.614, 2.326, 12.763], [3.954, 6.67, 9.041], [7.215, 3.979, 10.62], [0.095, 0.404, 11.976], [7.539, 0.433, 5.57], [5.524, 9.154, 5.541], [1.584, 7.433, 11.916], [8.316, 4.594, 7.982], [8.08, 9.005, 12.401], [4.426, 3.384, 8.864], [0.372, 1.444, 13.152], [7.177, 4.692, 9.124], [2.26, 2.061, 10.579], [0.412, 2.685, 6.881], [1.203, 8.597, 7.528], [1.874, 0.763, 8.506], [1.94, 2.366, 6.465], [7.397, 6.266, 9.522], [8.262, 6.659, 10.815], [10.326, 4.081, 6.316], [7.068, 9.426, 6.012], [8.041, 10.284, 8.611], [0.317, 2.795, 8.51], [5.498, 8.628, 10.143], [-0.186, 1.556, 14.709], [9.375, 7.399, 7.562], [2.1, 6.208, 7.111], [9.219, 7.242, 5.944], [4.06, 9.236, 6.271], [2.875, 1.327, 7.316], [4.614, 3.323, 17.197], [3.12, 4.274, 8.536], [8.546, 5.795, 5.619], [6.48, 4.616, 11.958], [6.583, 9.664, 12.348], [1.636, 7.568, 6.338], [8.255, 8.238, 10.986], [5.764, 4.244, 8.511], [4.92, 4.969, 11.941], [3.753, 1.87, 11.228], [8.265, 1.59, 6.447], [4.177, 8.256, 9.296], [0.676, 6.853, 10.696], [4.627, 2.932, 10.379], [7.278, 10.493, 10.032], [0.289, 7.352, 5.411], [3.415, 0.221, 6.272], [9.771, 6.087, 11.067], [2.977, 8.798, 10.24], [9.588, 9.929, 8.275], [7.343, 6.082, 12.067], [4.679, 0.504, 11.048], [9.271, 10.088, 12.447], [7.849, 1.303, 8.026], [10.303, 8.498, 8.325], [2.657, 5.803, 8.585], [1.502, 5.897, 9.705], [7.112, 9.356, 7.644], [8.732, 4.411, 6.438], [4.313, 8.902, 7.822], [8.168, 8.371, 5.41], [1.052, 1.717, 9.537], [1.409, 9.999, 11.908], [0.139, 8.131, 9.84], [4.19, 2.051, 7.962], [7.878, 3.098, 5.945], [3.834, 10.159, 17.725], [3.824, 3.661, 19.499], [0.241, 6.34, 19.458], [2.024, 6.25, 17.632], [0.347, 4.61, 23.17], [0.43, 1.093, 19.5], [3.848, 4.611, 23.17], [0.348, 9.86, 23.17], [9.1, 2.201, 21.161], [3.82, 8.767, 19.222], [2.049, 3.81, 17.446], [7.348, 9.858, 23.17], [7.354, 10.271, 17.996], [3.736, 5.02, 17.981], [5.604, 7.601, 19.017], [3.85, 9.859, 23.17], [2.047, 7.731, 19.044], [5.599, 10.176, 21.35], [5.597, 2.203, 21.161], [9.1, 10.176, 21.35], [7.337, 8.792, 19.381], [8.844, 6.907, 17.184], [7.064, 1.533, 15.514], [2.098, 8.709, 22.741], [3.845, 7.419, 23.108], [3.646, 10.582, 15.63], [9.099, 3.459, 22.743], [8.77, 1.892, 14.57], [3.849, 6.044, 21.64], [7.351, 4.61, 23.171], [7.351, 7.418, 23.111], [3.85, 2.169, 23.117], [9.116, 7.734, 19.084], [2.098, 4.928, 21.352], [0.392, 8.889, 19.351], [2.026, 9.148, 17.48], [9.099, 4.923, 21.348], [5.599, 3.459, 22.744], [9.099, 8.708, 22.741], [9.027, 1.359, 17.601], [0.349, 7.417, 23.114], [3.85, 0.797, 21.645], [2.093, 7.455, 21.156], [3.838, 6.333, 19.541], [0.349, 2.168, 23.116], [2.161, 1.188, 17.524], [7.569, 5.275, 17.441], [0.436, 10.459, 17.922], [2.1, 2.206, 21.162], [5.519, 6.033, 17.606], [9.048, 2.702, 19.036], [2.099, 3.461, 22.745], [0.439, 3.581, 19.446], [9.21, 9.342, 17.727], [2.12, 2.49, 19.116], [5.6, 4.927, 21.352], [5.6, 7.452, 21.158], [5.543, 2.456, 18.938], [7.454, 6.283, 19.365], [9.394, 4.337, 17.65], [7.204, 3.657, 18.828], [7.35, 0.794, 21.643], [0.348, 6.046, 21.64], [3.954, 1.017, 19.349], [6.948, 5.993, 15.386], [7.349, 2.168, 23.112], [0.35, 0.796, 21.644], [7.036, 3.514, 16.145], [7.351, 6.043, 21.641], [9.102, 7.452, 21.158], [5.599, 8.709, 22.74], [2.1, 10.18, 21.353], [9.301, 8.615, 15.604], [3.648, 9.096, 12.902], [3.084, 2.415, 15.733], [0.147, 10.701, 15.566], [0.583, 4.977, 18.154], [5.976, 4.427, 14.99], [8.052, 6.049, 13.895], [3.587, 4.232, 12.979], [5.68, 1.131, 14.173], [4.422, 10.337, 14.032], [1.856, 4.71, 12.967], [4.194, 4.327, 14.717], [7.266, 1.138, 19.533], [7.61, 10.115, 15.851], [5.918, 1.149, 17.315], [0.494, 4.427, 14.059], [8.279, 7.995, 13.63], [5.615, 9.08, 17.567], [0.7, 2.918, 15.121], [9.792, 5.708, 14.234]]}, "notes_on_the_results": {"known_limit": "Where our DFT code holds a lanthanide's 4f shell in the core, it uses pslibrary's PAW files with an added f projector. That projector was set by agreement with VASP, so a repeat in VASP isn't wholly independent. "}, "run_times": ["melt and quench of 2 cells with the learned potential PET-MAD, 64 runs (164 atoms): 2,640 to 5,559 s each on 4 vCPUs (AMD EPYC, Intel Xeon).", "r²SCAN relaxation in our DFT code, 128 runs (164 atoms): 117 to 1,167 s each on 16 vCPUs (AMD EPYC, Intel Xeon).", "HSE06 single point in our DFT code, 4 runs (164 atoms): 481 to 775 s each on 16 vCPUs (AMD EPYC, Intel Xeon)."]}